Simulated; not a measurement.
{"formula": "Tl2Cu(SeO3)2", "space_group": "C2/m", "property": "magnetic ground state among collinear orders", "method": {"name": "r²SCAN+rVV10", "program": "dft", "known_error": "On insulators without a U in our tests, it told rightly whether a magnet has a net moment or is an antiferromagnet in 124 of 135, missed measured ordered moments by 0.4 μB on average, and gave an order to 9 of 22 that really have none. Its competing phases and elements may have used any of our builds. Put on one zero, their energies agreed within 0.13 meV per atom in nine of ten, but about one magnetic run in fifty ended in another state."}, "notes": ["The moments are spins alone, and a site's is that within a sphere whose radius is about 0.4 of its atom's shortest bond.", "A label such as O2 counts that element's sites, in the structure's order.", "The values with spin–orbit coupling rest on a further run, with no atom moved and the spins started along c. All the others leave it out.", "r²SCAN binds monovalent Cu in oxides too weakly against divalent Cu and the metal, by about 0.1 eV for each Cu atom in our test against measurement. So it makes Cu₂O unstable against CuO and Cu, though the real one is stable.", "Without a U, the gap in r²SCAN+rVV10 of a compound with moments on an open d shell can be several times too narrow."], "caution": "Some of these results are doubtful; see the notes after them.", "values": {"magnetic_order": "antiferromagnetic", "kind_of_order_is_decided_in_this_method": true, "net_moment_μB_per_formula_unit": 0.0, "site_moments_μB": {"Cu": [0.63, -0.63], "O2": [0.07, -0.07]}, "with_spin_orbit": {"sizes_of_spin_moments_μB": {"Cu": 0.63}}, "without_it_on_the_same_k_points": {"sizes_of_spin_moments_μB": {"Cu": 0.63}}, "list_of_orders": [{"order": "the ground state's order (spins opposed in none of the Cu–Cu pairs at 5.25 Å, none at 6.53 Å and all at 6.65 Å)", "energy_meV_per_magnetic_atom": -1.1}, {"order": "spins opposed in none of the Cu–Cu pairs at 5.25 Å, all at 6.53 Å and none at 6.65 Å", "energy_meV_per_magnetic_atom": -0.6}, {"order": "spins opposed in none of the Cu–Cu pairs at 5.25 Å, all at 6.53 Å and all at 6.65 Å", "energy_meV_per_magnetic_atom": -0.4}, {"order": "parallel spins", "energy_meV_per_magnetic_atom": 0}, {"order": "spins opposed in all of the Cu–Cu pairs at 5.25 Å, half at 6.53 Å and half at 6.65 Å", "energy_meV_per_magnetic_atom": 5.5}]}, "structure": {"cell": {"a": 11.955, "b": 5.251, "c": 7.6, "beta": 128.18}, "sites": [["Tl", "4i", 0.1856, 0, 0.7423], ["Cu", "2a", 0, 0, 0], ["Se", "4i", 0.4412, 0, 0.6805], ["O", "4i", 0.3794, 0, 0.1508], ["O", "8j", 0.1067, 0.2486, 0.2348]], "relaxed_in": "r²SCAN+rVV10", "starting_structure": "a calculated one from the Alexandria database"}, "ground_state": {"method": "r²SCAN+rVV10", "program": "dft", "energy_above_hull_meV_per_atom": 33}, "notes_on_the_results": {"notes": ["By their coarse meshes of k-points, the list's energies can be several meV off.", "Spins are parallel out to 6.53 Å, and opposed in all of the Cu–Cu pairs at 6.65 Å and in all at 7.60 Å. The spins form alternating (001) layers, 6.0 Å apart.", "This is the lowest state found from six collinear starts. The list's distances and energies, per Cu, are from rougher runs with fewer k-points, on the structure relaxed from parallel spins. With the full k-points, and relaxed only where that promised a gain, this state lies 1.1 meV per Cu below parallel spins. Relaxing this order promised next to no gain, so its structure is the one to which the parallel start relaxed. The list leaves out the state without moments, which lies at +389."]}}